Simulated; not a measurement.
{"formula": "La12In3Bi", "space_group": "P4/mmm", "property": "Bader charges", "method": {"name": "r²SCAN, with Bader's analysis of the density", "program": "our DFT code", "known_error": "In our tests on over 100 crystals, our DFT code's and VASP's mean charges of an element differed by 0.01 e in the median, and by about 0.3 e at most, in perchlorates, where our DFT code's match a calculation with all the electrons."}, "notes": ["Sites are numbered by element in the order of the structure's list, and are given only where an element's atoms differ by 0.05 e or more.", "A Bader charge is not an oxidation state: in a salt it's usually smaller, and in an alloy it also counts how the atoms share the space.", "Our own script averages the atoms' charges, and gives any maximum of the density on a bond between two like atoms of a non-metal or metalloid to those atoms.", "Electrons between the atoms, as in an electride, count as an atom's unless the density has a maximum there.", "The values leave out spin–orbit coupling."], "caution": "The crystal's structure or ground state is in some doubt; see the notes after the results.", "values": {"mean_charges_e": {"La": 0.58, "In": -1.76, "Bi": -1.68}, "charges_of_unlike_sites_e": {"La1": 0.59, "La2": 0.54, "La3": 0.59, "La4": 0.59, "La5": 0.58}, "mean_basin_volumes_Å3": {"La": 29.9, "In": 41.2, "Bi": 42.6}}, "structure": {"cell": {"a": 5.086, "c": 20.286}, "sites": [["La", "1a", 0, 0, 0], ["La", "1b", 0, 0, 0.5], ["La", "2g", 0, 0, 0.2503], ["La", "4i", 0, 0.5, 0.1255], ["La", "4i", 0, 0.5, 0.3749], ["In", "1c", 0.5, 0.5, 0], ["In", "2h", 0.5, 0.5, 0.2497], ["Bi", "1d", 0.5, 0.5, 0.5]], "relaxed_in": "r²SCAN", "starting_structure": "a calculated one from the Alexandria database"}, "ground_state": {"method": "r²SCAN", "program": "our DFT code", "energy_above_hull_meV_per_atom": 26, "magnetic_order": "ferromagnetic", "kind_of_order_is_decided_in_this_method": false}, "notes_on_the_results": {"notes": ["The remaining notes are on the crystal's structure and ground state.", "The magnetic order is undecided, since the lowest states are too close to rank with confidence. DFT often gives a metal weak moments that the real one lacks, so this one's may not be real."]}, "run_times": {"this_property": ["Our DFT code, r²SCAN single point with Bader charges (16 atoms, 400 k-points, spin-polarised): 2.1 min on 16 vCPUs (AMD EPYC)."]}}